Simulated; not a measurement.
{"formula": "Ra2MgB6O12", "space_group": "R-3", "property": "relaxed structure and formation energy", "method": {"name": "r²SCAN", "program": "dft", "known_error": "On oxides and halides in our tests, it missed measured formation enthalpies by 0.07 eV per atom and volumes by 1% on average."}, "notes": ["A learned potential took the relaxation's first steps, and DFT finished it. No distortion of lower symmetry was looked for, except any that an order of spins or orbitals brings, so the crystal may be unstable against one.", "The values with spin–orbit coupling rest on a further run, with no atom moved. All the others leave it out.", "The hull is built from a list of measured and predicted phases of these elements, in the same method. Most of those were relaxed by a learned potential and then loosely by DFT, which in a few left the potential's cell as it was.", "A label such as O1 counts that element's sites, in the structure's order.", "The formation energy is relative to bcc Ra, hcp Mg, α-rhombohedral B and O₂ molecules.", "Our list of phases has no other structure of this formula, so none was compared.", "Nearly all the compounds of Ra from which the hull is built are copies of like elements' compounds, so a missing competing phase is likelier than usual.", "Radium has no stable isotope, so this crystal is radioactive.", "The gap in r²SCAN is typically 20 to 30% too narrow, by our tests."], "structure": {"cell": {"a": 7.181, "c": 16.823}, "sites": [["Ra", "6c", 0, 0, 0.2135], ["Mg", "3a", 0, 0, 0], ["B", "18f", 0.0596, 0.2229, 0.5891], ["O", "18f", 0.015, 0.7741, 0.078], ["O", "18f", 0.0562, 0.2131, 0.4108]], "relaxed_in": "r²SCAN", "before_relaxation": {"source": "a guess, made by putting other elements into another crystal's structure, with its cell estimated from like compounds, by learned potentials and a fit to DFT's volumes", "space_group": "R-3", "cell": {"a": 7.169, "c": 17.046}, "sites": [["Ra", "6c", 0, 0, 0.2109], ["Mg", "3a", 0, 0, 0], ["B", "18f", 0.058, 0.2232, 0.5906], ["O", "18f", 0.0112, 0.7712, 0.0764], ["O", "18f", 0.0546, 0.2134, 0.4099]]}}, "values": {"formation_energy_eV_per_atom": -2.838, "energy_above_hull_meV_per_atom": 0, "cohesive_energy_eV_per_atom": 6.45, "band_gap_eV": 5.76, "gap_is_direct": false, "least_direct_gap_eV": 6.03, "density_g_per_cm3": 4.86, "volume_Å3_per_atom": 11.92, "magnetic_order": "none", "formation_energy_with_spin_orbit_eV_per_atom": -2.837, "band_gap_with_spin_orbit_eV": 5.74, "least_direct_gap_with_spin_orbit_eV": 6.01, "dimensions_of_bonding": 3, "is_polar": false, "nearest_neighbours_Å": {"B–O": 1.32, "Mg–O": 2.13, "Ra–O": 2.83}, "neighbours": {"Ra": "12 O (9 at 2.83 to 2.98 and 3 at 3.59 Å) [distorted RaO₁₂ cuboctahedron; 3 more O at 4.03 Å]", "Mg": "6 O at 2.13 Å [MgO₆ octahedron, angles 86 to 94°]", "B": "3 O (1 at 1.32, 1 at 1.40 and 1 at 1.41 Å)", "O1": "1 B at 1.32 Å, 1 Mg at 2.13 Å and 2 Ra at 2.83 and 2.98 Å", "O2": "2 B at 1.40 and 1.41 Å (124° apart) and 2 Ra at 2.93 and 3.59 Å"}, "shortest_distances_of_other_pairs_Å": {"Ra–B": 3.37, "Ra–Mg": 3.59}, "lowest_mixture_of_other_formulas": [{"formula": "RaB2O4", "space_group": "R-3c", "share_of_atoms": 0.556, "formation_energy_eV_per_atom": -2.853, "structure_is_by_analogy": true}, {"formula": "Ra2B10O17", "space_group": "P-1", "share_of_atoms": 0.23, "formation_energy_eV_per_atom": -2.749, "structure_is_by_analogy": true}, {"formula": "Mg2B2O5", "space_group": "P2_1/c", "share_of_atoms": 0.214, "formation_energy_eV_per_atom": -2.85, "structure_is_from": "the Materials Project"}], "energy_above_that_mixture_meV_per_atom": -10}, "notes_on_the_results": {"notes": ["Through its 12 O, Ra shares a face with 1 Mg, edges with 6 Ra and 6 B, and corners with 3 Mg and 6 B. Through its 6 O, Mg shares faces with 2 Ra, and corners with 6 Ra and 6 B. Through its 3 O, B shares edges with 2 Ra, and corners with 2 Ra, 1 Mg and 2 B (B–O–B 124°).", "The relaxed crystal is itself among the listed phases, one built by analogy with a form of Ba₂MgB₆O₁₂.", "No moments survive from a start with parallel spins.", "The band gap is indirect, from a point near k = (0.39, 0.33, 0.06) to Γ. The least direct gap lies at Γ. Here k is in the reciprocal axes of the conventional cell."]}, "run_times": {"relaxation_and_ground_state": ["The learned potential PET-MAD, first guess at the structure, which DFT may not use (21 atoms): 19 s on 4 vCPUs (AMD EPYC).", "r²SCAN single point, 2 runs (21 atoms): 9 s (3×3×3 k-mesh) and 43 s (50 k-points, spin-polarised) on 4 vCPUs (Intel Xeon).", "r²SCAN single point (21 atoms, 162 k-points): 5 s on 16 vCPUs (AMD EPYC).", "r²SCAN relaxation (21 atoms, 50 k-points, 9 steps): 42 s on 16 vCPUs (Intel Xeon).", "r²SCAN single point with band energies (21 atoms, 50 k-points, bands at 41 k-points): 6 s on 16 vCPUs (AMD EPYC).", "r²SCAN single point with band energies (21 atoms, 50 k-points, bands at 18 k-points): 21 s on 4 vCPUs (Intel Xeon).", "r²SCAN+SOC single point with band energies (21 atoms, 3×3×3 k-mesh, bands at 10 k-points): 38 s on 16 vCPUs (Intel Xeon).", "Together these used 30 vCPU-minutes."]}}